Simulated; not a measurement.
{"formula": "Ti6ZnGe3", "space_group": "Cmcm", "property": "magnetic ground state among collinear orders", "method": {"name": "r²SCAN", "program": "dft", "known_error": "On metals with no moment on V to Ni or in an f shell in our tests, it told rightly whether a magnet has a net moment or is an antiferromagnet in 4 of 7, gave moments to 7 of 18 that have no magnetic order, and made weak magnets' moments several times too large. Its competing phases and elements may have used any of our builds. Put on one zero, their energies agreed within 0.13 meV per atom in nine of ten, but about one magnetic run in fifty ended in another state."}, "notes": ["The moments are spins alone, and a site's is that within a sphere whose radius is about 0.4 of its atom's shortest bond.", "A label such as Ti3 counts that element's sites, in the structure's order.", "r²SCAN can give a metal moments that are too large, or that the real one lacks, and can choose the wrong order."], "caution": "Some of these results are doubtful; see the notes after them.", "structure": {"cell": {"a": 9.725, "b": 9.583, "c": 6.912}, "sites": [["Ti", "8e", 0.1741, 0, 0], ["Ti", "8f", 0, 0.33, 0.0008], ["Ti", "8g", 0.2488, 0.2497, 0.25], ["Zn", "4c", 0, 0.8695, 0.25], ["Ge", "4c", 0, 0.1259, 0.25], ["Ge", "8g", 0.1309, 0.5005, 0.25]], "relaxed_in": "r²SCAN", "starting_structure": "a calculated one from the Alexandria database"}, "values": {"magnetic_order": "antiferromagnetic", "kind_of_order_is_decided_in_this_method": true, "net_moment_μB_per_formula_unit": 0.0, "site_moments_μB": {"Ti3": [0.82, -0.82], "Ge1": [0.03, -0.03]}, "list_of_orders": [{"order": "the ground state's order (spins opposed in all of the Ti3–Ti3 pairs at 3.45 Å, none at 4.79 Å and none at 4.83 Å)", "energy_meV_per_magnetic_atom": -59}, {"order": "spins opposed in all of the Ti3–Ti3 pairs at 3.45 Å, all at 4.79 Å and none at 4.83 Å", "energy_meV_per_magnetic_atom": -23}, {"order": "spins opposed in all of the Ti3–Ti3 pairs at 3.45 Å, all at 4.79 Å and all at 4.83 Å", "energy_meV_per_magnetic_atom": -9.5}, {"order": "spins opposed in all of the Ti3–Ti3 pairs at 3.45 Å, none at 4.79 Å and all at 4.83 Å", "energy_meV_per_magnetic_atom": -3.4}, {"order": "parallel spins (0.3 μB on Ti)", "energy_meV_per_magnetic_atom": 0}]}, "ground_state": {"method": "r²SCAN", "program": "dft", "energy_above_hull_meV_per_atom": 82}, "notes_on_the_results": {"notes": ["By their coarse meshes of k-points, the list's energies can be several meV off.", "Spins are opposed in all of the Ti3–Ti3 pairs at 3.46 Å and in none at 4.79 Å. The spins form alternating (001) layers, 3.5 Å apart.", "This is the lowest state found from 43 collinear starts. The list's distances and energies, per magnetic atom, are from rougher runs with fewer k-points, on the structure relaxed from parallel spins. With the two compared states relaxed and with the full k-points, this state lies 61 meV per magnetic atom below parallel spins. The list leaves out further states, from +5.8 up. The atoms that count as magnetic here are 1/3 of the Ti."]}}